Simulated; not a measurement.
{"formula": "Zr5Sb", "space_group": "Cmmm", "property": "optical response and colour of a metal", "method": {"name": "r²SCAN", "program": "dft", "known_error": "In our tests on 21 metals, its reflectance near 633 nm missed the measured one by 4 percentage points in the median, but by 19 to 28 in copper, TiN and AuAl₂, and in an earlier test by 38 in VN."}, "notes": ["The spectrum is that of independent particles, without local fields or spin–orbit coupling. The free electrons' damping isn't calculated, but taken as 0.1 eV. The transitions between bands are smeared by 0.1 eV, and their lifetimes, which would smooth peaks and dips, are left out.", "A reflectance is a flat surface's at normal incidence, and the colour is that of its mirror reflection in daylight. They and ε are means over polarisations. The film is free-standing and has that mean ε, and the sunlight is AM1.5G. The sphere is far smaller than the wavelength, and a value for a range is a mean over photon energy. The dip is the lowest clear local minimum from 390 to 750 nm, and its place is only rough.", "The lowest plasmon is taken as the first energy at which ε₁ rises through zero with an ε₂ under 2, or under 5 if that zero is sharp. The strongest peak of energy loss can lie far higher. Over 8 eV ε₁ often grazes zero, so the plasmon can be many eV wide, and another zero could have counted. Its energy hasn't been tested against measurement."], "structure": {"cell": {"a": 4.384, "b": 14.3, "c": 4.337}, "sites": [["Zr", "2a", 0, 0, 0], ["Zr", "4i", 0, 0.3318, 0], ["Zr", "4j", 0, 0.1674, 0.5], ["Sb", "2c", 0.5, 0, 0.5]], "relaxed_in": "r²SCAN", "starting_structure": "a calculated one from the Alexandria database"}, "values": {"unscreened_plasma_energy_of_free_electrons_eV": 2.99, "least_unscreened_plasma_energy_over_polarisations_eV": 2.71, "polarisation_of_plasmon_and_onset": "along a", "lowest_plasmon_eV": 16.57, "interband_onset_eV": null, "reflectance_percent": {"450 nm": 55, "550 nm": 52, "633 nm": 51, "650 nm": 52}, "permittivity_at_633_nm": {"ε1": 0.82, "ε2": 18}, "dip_in_reflectance": {"wavelength_nm": 600, "reflectance_percent": 50}, "interband_ε2": {"0.5 eV": 88, "0.75 eV": 63, "1 eV": 46, "1.25 eV": 36, "1.5 eV": 25, "2 eV": 18, "3 eV": 15, "5 eV": 9.2}, "colour_CIELAB": {"L*": 77, "a*": -1, "b*": -2, "C*": 2}, "sunlight_absorbed_by_an_opaque_piece_percent": 40, "daylight_through_a_10_nm_film_percent": 22, "width_of_hyperbolic_range_eV": 0.0, "absorption_of_a_small_sphere_in_water_um2_per_um3": {"400 to 700 nm": 14, "700 to 1350 nm": 5.0}, "mean_interband_ε2_from_800_to_2500_nm": 49}, "ground_state": {"method": "r²SCAN", "program": "dft", "energy_above_hull_meV_per_atom": 90, "magnetic_order": "none"}, "notes_on_the_results": {"notes": ["The free electrons' plasma energy is 2.99 eV (3.3 along a, 2.7 along b and 3.0 along c). The plasmon is given for light polarised along a, where the crystal conducts best. That polarisation's ε₁ first rises through zero at 1.85 eV, but with an ε₂ of 18 that is too damped to count as a plasmon. The lowest zero that is sharp, or has little loss, is the plasmon at 16.57 eV.", "For light polarised along a, the ε₂ of the transitions between bands is already over 1 at 0.3 eV, the lowest energy that is looked at, so no onset is given. A clear window, in which it stays under 1 just above the plasmon, is looked for only where the plasmon lies under 5 eV.", "At 633 nm, depending on the polarisation, it reflects 50% along a, 54% along b and 50% along c, a contrast of 5 points by the unrounded values.", "The absorption of a small sphere of it in water has no strong, clear peak between 0.5 and 5 eV, but rises to 58 μm² per μm³ by 5 eV. The sphere's plasmon needs ε₁ near −3.5 and a small ε₂.", "From 2.10 eV to 2.61 eV, ε₁ is negative for one polarisation and positive for another, and that is the widest of several such stretches. But to count as hyperbolic it has to be larger in size than ε₂ in both, and no such range is 0.05 eV wide. Within that stretch it comes nearest at 2.39 eV, where ε is 2.6 + 21i along a, −2.7 + 20i along b and 3.2 + 22i along c."]}, "run_times": {"this_property": ["r²SCAN single point with independent-particle optics (6 atoms, 400 k-points, 100-point k-mesh for the optics, 103 bands, k·p interpolation between the k-points): 78 s on 4 vCPUs (Intel Xeon)."]}}